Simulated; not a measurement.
{"formula": "EuRuO4", "space_group": "Pbcn", "property": "altermagnetism and spin splitting", "method": {"name": "r²SCAN", "program": "dft", "known_error": "Its classing of a given order agreed with a second analysis for all 137 antiferromagnets in our tests, so it is as sure as the calculated order and structure."}, "notes": ["The remaining notes are on the crystal's structure and ground state.", "r²SCAN puts Eu's filled 4f levels too high, which narrows the gap of a compound of divalent Eu or closes it, and its volume can be 5% too small. It also binds trivalent Eu too weakly, by about 0.6 eV for each Eu atom beyond its usual error, in our test against measurement.", "Beside the open 4f shell of trivalent Ce, Eu or Yb, the gap in r²SCAN usually opens at the 4f levels, and was 4 to 8 times too narrow in our tests on five oxides.", "r²SCAN can choose the wrong magnetic order, or give one to a crystal that really has none."], "caution": "The crystal's structure or ground state is in some doubt; see the notes after the results.", "values": {"is_altermagnet": false, "largest_spin_moment_within_a_sphere_μB": 6.06, "best_other_order_less_best_altermagnet_meV_per_magnetic_atom": -19}, "structure": {"cell": {"a": 5.184, "b": 12.388, "c": 5.055}, "sites": [["Eu", "4c", 0, 0.1645, 0.25], ["Ru", "4c", 0, 0.4293, 0.25], ["O", "8d", 0.2046, 0.4548, 0.564], ["O", "8d", 0.218, 0.3216, 0.1132]], "relaxed_in": "r²SCAN", "starting_structure": "a guess, made by putting other elements into another crystal's structure, and relaxing or resizing it with learned potentials"}, "ground_state": {"method": "r²SCAN", "program": "dft", "energy_above_hull_meV_per_atom": 0, "magnetic_order": "antiferromagnetic"}, "notes_on_the_results": {"notes": ["In the calculated order, Ru spins are opposed in all of the Ru–Ru pairs at 3.08 Å. In the calculated order, Eu spins are opposed in all of the Eu–Eu pairs at 4.19 Å and in all at 4.79 Å. The real crystal's pattern can be another.", "It isn't an altermagnet, since an inversion takes one spin's atoms to the other's, which makes the two spins' bands the same at every k-point. Of the orders that were searched, the best altermagnet lies 19 meV per Eu or Ru atom higher. That compares the best order of each sort on the structure and k-points of the search's rougher runs, and so leaves out what each gains by relaxing.", "The remaining notes are on the crystal's structure and ground state.", "Its Eu has a moment of about 6 μB, which marks it as trivalent, or nearly so. The real trivalent ion has no moment in its ground state, since its orbital moment, which is left out here, cancels its spin. r²SCAN also puts its one empty majority-spin 4f level at or just above the Fermi level, which closes any real gap or makes it far too narrow.", "The ground state leaves out spin–orbit coupling, which is strong on Ru, and can change or remove the moments, and with them the order and any gap."]}}